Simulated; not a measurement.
{"formula": "SrCaTi2O6", "space_group": "Pmc2_1", "property": "dielectric response", "method": {"name": "r²SCAN perturbation theory, at 0 K", "program": "dft", "known_error": "In our tests against measurements, in r²SCAN, electronic permittivities over 5, in transition metals' compounds, were typically 16% too high (12 crystals)."}, "notes": ["The indices and the reflectance, at normal incidence, hold well below the gap and above the vibrations, and the polarisability is by Clausius and Mossotti's relation. A single permittivity is a mean over directions, and the single index and the reflectance follow from the mean electronic permittivity. The principal indices are listed lowest first, and the birefringence is their spread.", "Tensors have x along a and y in the plane of a and b, and a Born tensor is that of the atom at its site's listed position, with a row for each direction of the field. An element's sites are numbered in the structure's order.", "The listed frequencies are harmonic, at Γ and transverse, with each degenerate set given once. Stability away from Γ wasn't calculated.", "The remaining notes are on the crystal's structure and ground state.", "The gap in r²SCAN is typically 20 to 30% too narrow, by our tests."], "caution": "Some of these results are doubtful; see the notes after them.", "values": {"static_permittivity": null, "electronic_permittivity": 5.44, "ionic_permittivity": null, "refractive_index": 2.33, "principal_refractive_indices": [2.308, 2.341, 2.35], "birefringence": 0.042, "reflectance_below_the_gap": 0.16, "electronic_polarisability_Å3_per_formula_unit": 16.5, "static_permittivity_tensor": null, "electronic_permittivity_tensor": [[5.52, 0, 0], [0, 5.48, 0], [0, 0, 5.33]], "born_charges_e": [{"site": "Sr", "mean": 2.5, "tensor": [[2.49, 0, 0], [0, 2.55, 0.19], [0, 0.09, 2.47]]}, {"site": "Ca", "mean": 2.46, "tensor": [[2.4, 0, 0], [0, 2.52, 0.01], [0, 0.18, 2.45]]}, {"site": "Ti", "mean": 6.63, "tensor": [[6.8, 0.48, -0.14], [-0.53, 6.7, -0.37], [-0.07, 0.27, 6.38]]}, {"site": "O1", "mean": -3.08, "tensor": [[-5.34, 0, 0], [0, -2.03, 0], [0, -0.08, -1.87]]}, {"site": "O2", "mean": -3.09, "tensor": [[-5.47, 0, 0], [0, -1.92, 0.05], [0, -0.06, -1.86]]}, {"site": "O3", "mean": -3.03, "tensor": [[-1.95, -0.08, 0], [-0.1, -3.67, 1.64], [0.02, 1.66, -3.45]]}, {"site": "O4", "mean": -3.0, "tensor": [[-1.89, 0.08, -0.08], [0.12, -3.59, 1.7], [-0.09, 1.63, -3.52]]}], "infrared_active_frequencies_cm-1": [63, 100, 103, 117, 118, 120, 140, 144, 165, 178, 179, 180, 190, 192, 202, 208, 214, 233, 245, 263, 266, 298, 301, 314, 328, 332, 342, 358, 378, 431, 433, 451, 457, 478, 487, 511, 523, 540, 543, 550, 557, 588, 750, 798], "permittivity_that_each_adds": null, "other_optical_frequencies_cm-1": [112, 121, 153, 174, 210, 268, 349, 397, 438, 452, 505, 530, 828], "highest_polar_longitudinal_frequency_cm-1": 806}, "structure": {"cell": {"a": 7.712, "b": 5.474, "c": 5.499}, "sites": [["Sr", "2a", 0, 0.2512, 0], ["Ca", "2b", 0.5, 0.2449, 0.0496], ["Ti", "4c", 0.255, 0.2541, 0.5239], ["O", "2a", 0, 0.2049, 0.5101], ["O", "2b", 0.5, 0.3168, 0.4894], ["O", "4c", 0.2286, 0.4738, 0.2286], ["O", "4c", 0.287, 0.0289, 0.783]], "relaxed_in": "r²SCAN", "starting_structure": "a calculated one from the Alexandria database"}, "ground_state": {"method": "r²SCAN", "program": "dft", "energy_above_hull_meV_per_atom": 13, "magnetic_order": "none"}, "notes_on_the_results": {"notes": ["The static permittivity is too unsure to count as a result. It rests on a polar vibration so soft, at 63 cm⁻¹, that a small error in the forces would change it by more than a fifth. As calculated, the static permittivity would be 490 along a, 122 along b and 70.3 along c, with a mean of 227. The polar vibrations' mean frequency, weighted by what each adds and taken over inverse squares, is only roughly 74 cm⁻¹.", "The lowest optical vibration's kinetic energy is 75% O and 19% Ti, and the highest one's 99% O."]}, "run_times": {"this_property": ["r²SCAN DFPT Γ-point phonons, permittivity and Born charges with their ground state (20 atoms, 72 k-points, further k-points of its own for the field's response): 68 s on 16 vCPUs (AMD EPYC).", "r²SCAN DFPT Γ-point phonons with their ground state (20 atoms, 240 k-points): 2.2 min on 16 vCPUs (AMD EPYC).", "Together these used 53 vCPU-minutes."]}}